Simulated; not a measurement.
{"formula": "C38H34Br2P2Pd", "space_group": "P-1", "property": "electric field gradients and quadrupole couplings", "method": {"name": "r²SCAN+rVV10", "program": "dft", "known_error": "In our tests on 74 crystals, 83 quadrupole couplings of various elements lay typically 10% from the measured ones, and within 25% four times in five, though small ones can be far off."}, "notes": ["The gradients are for atoms at rest. Vzz is the tensor's principal value of largest size. A coupling is the size of eQVzz/h, for the isotope's tabulated quadrupole moment Q (Stone, IAEA, INDC(NDS)-0833, 2021). A site's number counts its element's sites in the structure's order.", "Our tests had no ²H. Where water or a CH₃, NH₃ or NH₄ group turns, a measured coupling is an average, and can be far smaller.", "The remaining notes are on the crystal's structure and ground state.", "In a crystal of molecules, the gap in r²SCAN+rVV10 was typically 35 to 45% narrower than by G₀W₀ in our tests."], "caution": "Some of these results are doubtful; see the notes after them.", "structure": {"cell": {"a": 9.877, "b": 9.891, "c": 10.226, "alpha": 70.89, "beta": 68.36, "gamma": 60.48}, "sites": [["Pd", "1a", 0, 0, 0], ["C", "2i", -0.0048, 0.3095, 0.417], ["C", "2i", 0.0109, 0.1096, 0.6324], ["C", "2i", 0.055, 0.8035, 0.4834], ["C", "2i", 0.078, 0.597, 0.7074], ["C", "2i", 0.1146, 0.3315, 0.4374], ["C", "2i", 0.1317, 0.1315, 0.651], ["C", "2i", 0.1829, 0.2433, 0.5527], ["C", "2i", 0.3041, 0.1866, 0.8913], ["C", "2i", 0.356, 0.0704, 0.8124], ["C", "2i", 0.3535, 0.8198, 0.7392], ["C", "2i", 0.3745, 0.8006, 0.603], ["C", "2i", 0.3718, 0.9577, 0.2438], ["C", "2i", 0.413, 0.2315, 0.9004], ["C", "2i", 0.4247, 0.4653, 0.354], ["C", "2i", 0.4243, 0.8417, 0.1657], ["C", "2i", 0.4457, 0.6946, 0.8284], ["C", "2i", 0.4443, 0.4468, 0.2179], ["C", "2i", 0.485, 0.6586, 0.5564], ["C", "2i", 0.4806, 1.0003, 0.2563], ["P", "2i", 0.2163, 0.0059, 0.8013], ["H", "2i", 0.0459, 0.4978, 0.7612], ["H", "2i", 0.0306, 0.9766, 0.2906], ["H", "2i", 0.0381, 0.6704, 0.7863], ["H", "2i", 0.1479, 0.8222, 0.4972], ["H", "2i", 0.1538, 0.4199, 0.3627], ["H", "2i", 0.2091, 0.5516, 0.6737], ["H", "2i", 0.1784, 0.2419, 0.9459], ["H", "2i", 0.2756, 0.2627, 0.5659], ["H", "2i", 0.2452, 1.0173, 0.2953], ["H", "2i", 0.3076, 0.898, 0.5314], ["H", "2i", 0.3364, 0.5755, 0.3902], ["H", "2i", 0.3696, 0.3232, 0.9608], ["H", "2i", 0.3384, 0.8096, 0.156], ["H", "2i", 0.3706, 0.5418, 0.1493], ["H", "2i", 0.4326, 0.7094, 0.9334], ["H", "2i", 0.4365, 0.0901, 0.3186], ["H", "2i", 0.5024, 0.6472, 0.4488], ["Br", "2i", 0.1056, 0.7117, 0.045]], "relaxed_in": "r²SCAN+rVV10", "starting_structure": "a measured one from the Crystallography Open Database"}, "values": {"sites": {"Pd": {"Vzz_1e21_V_per_m2": null}, "C1": {"Vzz_1e21_V_per_m2": 3.36, "asymmetry": 0.2}, "C2": {"Vzz_1e21_V_per_m2": 2.79, "asymmetry": 0.19}, "C3": {"Vzz_1e21_V_per_m2": 2.66, "asymmetry": 0.18}, "C4": {"Vzz_1e21_V_per_m2": 0.81, "asymmetry": 0.63}, "C5": {"Vzz_1e21_V_per_m2": 2.88, "asymmetry": 0.06}, "C6": {"Vzz_1e21_V_per_m2": 1.79, "asymmetry": 0.96}, "C7": {"Vzz_1e21_V_per_m2": 3.1, "asymmetry": 0.11}, "C8": {"Vzz_1e21_V_per_m2": 3.4, "asymmetry": 0.21}, "C9": {"Vzz_1e21_V_per_m2": -1.95, "asymmetry": 0.89}, "C10": {"Vzz_1e21_V_per_m2": 2.01, "asymmetry": 0.79}, "C11": {"Vzz_1e21_V_per_m2": 3.06, "asymmetry": 0.11}, "C12": {"Vzz_1e21_V_per_m2": 2.81, "asymmetry": 0.19}, "C13": {"Vzz_1e21_V_per_m2": 3.0, "asymmetry": 0.11}, "C14": {"Vzz_1e21_V_per_m2": 3.24, "asymmetry": 0.1}, "C15": {"Vzz_1e21_V_per_m2": 3.28, "asymmetry": 0.14}, "C16": {"Vzz_1e21_V_per_m2": 3.02, "asymmetry": 0.15}, "C17": {"Vzz_1e21_V_per_m2": 3.07, "asymmetry": 0.01}, "C18": {"Vzz_1e21_V_per_m2": 2.9, "asymmetry": 0.13}, "C19": {"Vzz_1e21_V_per_m2": 3.15, "asymmetry": 0.17}, "P": {"Vzz_1e21_V_per_m2": -6.36, "asymmetry": 0.14}, "H1": {"Vzz_1e21_V_per_m2": 2.75, "asymmetry": 0.04, "isotope": "2H", "quadrupole_coupling_size_MHz": 0.19, "highest_NQR_line_MHz": 0.145}, "H2": {"Vzz_1e21_V_per_m2": 2.83, "asymmetry": 0.08, "isotope": "2H", "quadrupole_coupling_size_MHz": 0.195, "highest_NQR_line_MHz": 0.15}, "H3": {"Vzz_1e21_V_per_m2": 2.74, "asymmetry": 0.03, "isotope": "2H", "quadrupole_coupling_size_MHz": 0.189, "highest_NQR_line_MHz": 0.143}, "H4": {"Vzz_1e21_V_per_m2": 2.87, "asymmetry": 0.06, "isotope": "2H", "quadrupole_coupling_size_MHz": 0.199, "highest_NQR_line_MHz": 0.152}, "H5": {"Vzz_1e21_V_per_m2": 2.84, "asymmetry": 0.07, "isotope": "2H", "quadrupole_coupling_size_MHz": 0.196, "highest_NQR_line_MHz": 0.15}, "H6": {"Vzz_1e21_V_per_m2": 2.79, "asymmetry": 0.04, "isotope": "2H", "quadrupole_coupling_size_MHz": 0.193, "highest_NQR_line_MHz": 0.147}, "H7": {"Vzz_1e21_V_per_m2": 2.78, "asymmetry": 0.06, "isotope": "2H", "quadrupole_coupling_size_MHz": 0.192, "highest_NQR_line_MHz": 0.147}, "H8": {"Vzz_1e21_V_per_m2": 2.85, "asymmetry": 0.06, "isotope": "2H", "quadrupole_coupling_size_MHz": 0.197, "highest_NQR_line_MHz": 0.151}, "H9": {"Vzz_1e21_V_per_m2": 2.86, "asymmetry": 0.06, "isotope": "2H", "quadrupole_coupling_size_MHz": 0.198, "highest_NQR_line_MHz": 0.151}, "H10": {"Vzz_1e21_V_per_m2": 2.89, "asymmetry": 0.06, "isotope": "2H", "quadrupole_coupling_size_MHz": 0.2, "highest_NQR_line_MHz": 0.153}, "H11": {"Vzz_1e21_V_per_m2": 2.87, "asymmetry": 0.05, "isotope": "2H", "quadrupole_coupling_size_MHz": 0.198, "highest_NQR_line_MHz": 0.151}, "H12": {"Vzz_1e21_V_per_m2": 2.86, "asymmetry": 0.07, "isotope": "2H", "quadrupole_coupling_size_MHz": 0.198, "highest_NQR_line_MHz": 0.152}, "H13": {"Vzz_1e21_V_per_m2": 2.82, "asymmetry": 0.06, "isotope": "2H", "quadrupole_coupling_size_MHz": 0.195, "highest_NQR_line_MHz": 0.149}, "H14": {"Vzz_1e21_V_per_m2": 2.8, "asymmetry": 0.06, "isotope": "2H", "quadrupole_coupling_size_MHz": 0.194, "highest_NQR_line_MHz": 0.148}, "H15": {"Vzz_1e21_V_per_m2": 2.9, "asymmetry": 0.07, "isotope": "2H", "quadrupole_coupling_size_MHz": 0.201, "highest_NQR_line_MHz": 0.154}, "H16": {"Vzz_1e21_V_per_m2": 2.85, "asymmetry": 0.07, "isotope": "2H", "quadrupole_coupling_size_MHz": 0.197, "highest_NQR_line_MHz": 0.151}, "H17": {"Vzz_1e21_V_per_m2": 2.85, "asymmetry": 0.06, "isotope": "2H", "quadrupole_coupling_size_MHz": 0.197, "highest_NQR_line_MHz": 0.15}, "Br": {"Vzz_1e21_V_per_m2": 43.0, "asymmetry": 0.25, "Vzz_axis": "towards a neighbouring Pd", "isotope": "79Br", "quadrupole_coupling_size_MHz": 321, "highest_NQR_line_MHz": 162}}}, "ground_state": {"method": "r²SCAN+rVV10", "program": "dft", "energy_above_hull_meV_per_atom": 151, "magnetic_order": "none"}, "notes_on_the_results": {"notes": ["In 10²¹ V/m², Vzz comes out as +4.91 (asymmetry 0.37) at Pd. That isn't given as a value, since it's what is left of large parts that cancel, on which our codes have disagreed.", "By Löwdin's projections, Br's p orbital along the axis of Vzz holds 1.59 electrons, and the two across it 1.94 each on average. These counts move charge from anions to cations, so they compare only between sites with like neighbours, and to about 0.03 electron. In our tests such counts followed large changes of a gradient, but not always those of about 10%.", "Where the asymmetry is near 1, Vzz's sign and axis say little."]}, "run_times": {"this_property": ["r²SCAN+rVV10 single point with electric field gradients (77 atoms, 60 k-points): 39 s on 16 vCPUs (Intel Xeon).", "r²SCAN+rVV10 single point (77 atoms, 60 k-points): 56 s on 16 vCPUs (Intel Xeon).", "Together these used 25 vCPU-minutes."]}}